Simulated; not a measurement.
{"formula": "BaZn2O3", "space_group": "Immm", "property": "infrared spectrum", "method": {"name": "r²SCAN, from the harmonic vibrations at Γ and the Born charges", "program": "dft", "known_error": "In our tests of r²SCAN on 200 measured infrared and Raman lines of 41 crystals, half of the frequencies were within 1.6% and nine in ten within 7%, soft ones worst, but no intensity was compared with a measurement."}, "notes": ["By symmetry, the optical modes are 2Ag + 2B2g + 2B3g, seen in Raman spectra alone; and 3B1u + 3B2u + 3B3u, seen in infrared spectra alone.", "The lines are at their harmonic, transverse frequencies. Stability away from Γ wasn't calculated. Intensities are areas, averaged over directions and for a mole of the formula as it's written. A relative one has the largest as 100, and is null where symmetry forbids the line. Brackets give the direction of the field that is absorbed. Only the main shares of the kinetic energy are given. A line with no motion named may still stretch bonds.", "The remaining notes are on the crystal's structure and ground state.", "The gap of an oxide of Zn, Cd, In or tetravalent Sn in r²SCAN is often half the real one."], "values": {"infrared_active_lines": 9, "strongest_line_cm-1": 162, "its_intensity_km_per_mol": 1310, "total_intensity_km_per_mol": 3784, "highest_polar_longitudinal_frequency_cm-1": 607, "lines": [{"frequency_cm-1": 91, "symmetry": "B3u (∥ a)", "relative_intensity": 3, "raman_active": false, "kinetic_energy": "Ba 53%, Zn 39%"}, {"frequency_cm-1": 114, "symmetry": "B2u (∥ b)", "relative_intensity": 5, "raman_active": false, "kinetic_energy": "Ba 56%, Zn 34%"}, {"frequency_cm-1": 137, "symmetry": "B1u (∥ c)", "relative_intensity": 14, "raman_active": false, "kinetic_energy": "Ba 56%, Zn 25%, O 20%"}, {"frequency_cm-1": 162, "symmetry": "B2u (∥ b)", "relative_intensity": 100, "raman_active": false, "kinetic_energy": "O 76%, Zn 24%", "motion": "stretches Zn–O"}, {"frequency_cm-1": 164, "symmetry": "B3g", "relative_intensity": null, "raman_active": true, "kinetic_energy": "Zn 100%"}, {"frequency_cm-1": 166, "symmetry": "B2g", "relative_intensity": null, "raman_active": true, "kinetic_energy": "Zn 96%"}, {"frequency_cm-1": 174, "symmetry": "B3u (∥ a)", "relative_intensity": 24, "raman_active": false, "kinetic_energy": "O 95%"}, {"frequency_cm-1": 242, "symmetry": "Ag", "relative_intensity": null, "raman_active": true, "kinetic_energy": "Zn 97%"}, {"frequency_cm-1": 272, "symmetry": "B2u (∥ b)", "relative_intensity": 0, "raman_active": false, "kinetic_energy": "O 99%"}, {"frequency_cm-1": 318, "symmetry": "Ag", "relative_intensity": null, "raman_active": true, "kinetic_energy": "O 97%"}, {"frequency_cm-1": 318, "symmetry": "B1u (∥ c)", "relative_intensity": 59, "raman_active": false, "kinetic_energy": "O 68%, Zn 31%"}, {"frequency_cm-1": 348, "symmetry": "B3u (∥ a)", "relative_intensity": 68, "raman_active": false, "kinetic_energy": "O 82%, Zn 18%", "motion": "stretches Zn–O"}, {"frequency_cm-1": 447, "symmetry": "B3g", "relative_intensity": null, "raman_active": true, "kinetic_energy": "O 100%", "motion": "stretches Zn–O"}, {"frequency_cm-1": 456, "symmetry": "B2g", "relative_intensity": null, "raman_active": true, "kinetic_energy": "O 96%", "motion": "stretches Zn–O"}, {"frequency_cm-1": 552, "symmetry": "B1u (∥ c)", "relative_intensity": 17, "raman_active": false, "kinetic_energy": "O 97%", "motion": "stretches Zn–O"}]}, "structure": {"cell": {"a": 3.531, "b": 4.31, "c": 10.47}, "sites": [["Ba", "2a", 0, 0, 0], ["Zn", "4i", 0, 0, 0.3111], ["O", "2c", 0.5, 0.5, 0], ["O", "4j", 0.5, 0, 0.2146]], "relaxed_in": "r²SCAN", "starting_structure": "a calculated one from the Alexandria database"}, "ground_state": {"method": "r²SCAN", "program": "dft", "energy_above_hull_meV_per_atom": 23, "magnetic_order": "none"}, "notes_on_the_results": {"notes": ["The Born charges, as means over directions and each element's atoms, are 2.86 for Ba, 2.17 for Zn and −2.40 for O."]}, "run_times": {"this_property": ["r²SCAN DFPT Γ-point phonons, permittivity and Born charges with their ground state (6 atoms, 200 k-points, further k-points of its own for the field's response): 15 s on 16 vCPUs (AMD EPYC)."]}}